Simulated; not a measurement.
{"formula": "SnTe", "space_group": "Fm-3m", "property": "the elastic constants, and the bulk, shear and Young's moduli", "method": {"name": "small strains, starting from the crystal as relaxed in vdW-DF3-opt2", "program": "VASP 6.6.1", "run_in": "vdW-DF3-opt2", "as_run": ["VASP strained the relaxed crystal, in vdW-DF3-opt2."], "in_general": "The cell is strained slightly along each independent direction, its atoms are relaxed, and the elastic constants are read from the stresses, in the ground state's own method and magnetic order. The moduli are Hill's means for a dense polycrystal at 0 K. They say how a perfect crystal gives at first, and nothing of when it yields or breaks. Our DFT code, VASP or ABINIT gives the forces and stresses, and our own scripts fit the constants to them. Outside our DFT code they also relax the atoms, and they correct VASP's stress for its cutoff."}, "notes": ["VASP strained the relaxed crystal, in vdW-DF3-opt2."], "caution": "Some of these results are doubtful; see the notes after them.", "structure": {"cell": {"a": 6.359}, "sites": [["Sn", "4a", 0, 0, 0], ["Te", "4b", 0.5, 0.5, 0.5]], "relaxed_in": "vdW-DF3-opt2", "starting_structure": "a measured one from the Crystallography Open Database"}, "values": {"bulk_modulus_in_GPa": 44, "shear_modulus_in_GPa": 29, "Young's_modulus_in_GPa": 71}, "notes_on_the_results": {"notes": ["Elastic constants in GPa (atoms relaxed under strains of about 1%): C₁₁ = 128, C₁₂ = 1.5, C₄₄ = 16.3.", "A polycrystal, by Hill's mean: bulk modulus 43.6 GPa, shear modulus 29.1 GPa, Young's modulus 71.4 GPa, Poisson's ratio 0.23. The crystal is so anisotropic that the mean is only a rough guide, since Reuss's and Voigt's bounds put the shear modulus between 23.2 and 35.0 GPa."]}, "run_times": {"this_calculation": ["The learned potential PET-OMat, finite-difference Hessian to precondition DFT's relaxation, 2 runs (2 atoms): 1 s each on 4 vCPUs (AMD EPYC).", "VASP, vdW-DF3-opt2 relaxation in a fixed cell for the elastic constants, 2 runs (2 atoms, 9×9×9 k-mesh, 1 step): 24 to 28 s each on 16 vCPUs (AMD EPYC).", "Together these used 14 vCPU-minutes."]}}